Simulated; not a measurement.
{"formula": "La2O3", "space_group": "Ia-3", "property": "a dopant's or impurity's charge states, levels and formation energy", "of": {"defect": "Ge on La's site", "site": ["La", "8a", 0, 0, 0]}, "series": ["Guests on La's site in La2O3 (Ia-3)", "Ge on La's site in different crystals"], "results": {"r²SCAN": {"method": {"name": "r²SCAN supercell at one k-point, searched from several starting structures in PBEsol, corrected for its size, and set against HSE06's band edges, with the energies of the states that are stable or nearly so from a larger supercell of 160 atoms", "program": "VASP 6.6.1 for the supercells and the alignment of the band edges, and our DFT code for the host's permittivities, gap in HSE06 and competing phases, with our own scripts for the search, the relaxations and the size correction", "known_error": "As it's run here, 16 levels of single donors were 0.12 eV from measured ones on average, or 39% of their mean depth. It gave no value for 4 more, which may be the harder ones. The tests of the method as it's run here weren't blind: the calculation, and our rules for which values count, were refined after results on those cases had been seen, though nothing was fitted to them. With earlier builds and no larger supercell, a blind test missed our pass mark on 20 donors, whose depths were 0.15 eV from measured ones on average (75% of the mean depth). Formation energies were checked only for 8 interstitial 3d metals in Si, and were 0.43 eV (16%) from measured ones on average, and mostly too low.", "formation_energies": "They are VASP's, all lowered by 0.21 eV, which is our DFT code's difference from it on single points at a charge of +1, each with its own elements. That is because VASP's PAW files here are lighter. At a charge of −1 the shifted energy still lies about 0.14 eV below our DFT code's."}, "values": {"host_band_gap_in_HSE06_eV": 4.92, "stable_charges": [1, -1], "transition_levels": [{"charges": "+1/-1", "above_valence_band_eV": 2.92, "below_conduction_band_eV": 2.0}], "formation_energy_with_fermi_level_at_valence_band_top_eV": {"+1": 3.62, "0": 7.02, "-1": 9.46}, "formation_energy_with_fermi_level_in_mid_gap_eV": 6.08, "growth_for_these_energies": {"chemical_potentials_from_elements_at_0_K_eV": {"Ge": 0.0, "La": 0.0}}, "capture_of_a_carrier": {"charge_before": 0, "captures": "electron", "zero_phonon_line_eV": 2.48, "relaxation_energy_eV": 1.19, "mean_phonon_energy_meV": 59, "huang_rhys_factor": 20.3, "classical_barrier_to_nonradiative_capture_eV": 0.35, "emission_peak_if_radiative_eV": 1.29, "emission_width_at_300_K_eV": 0.69}}, "bader_charges": {"method": "Bader's partition of r²SCAN's density in our DFT code, on VASP's structures and spins, in units of e. They are usually much smaller than formal charges.", "by_the_cell's_charge": {"+1": {"guest": 2.36, "atom_that_it_replaces": 2.11, "nearest_neighbours": [{"element": "O", "count": 4, "mean_charge": -1.36, "in_the_perfect_crystal": -1.4}]}, "−1": {"guest": 1.24, "atom_that_it_replaces": 2.11, "nearest_neighbours": [{"element": "O", "count": 3, "mean_charge": -1.38, "in_the_perfect_crystal": -1.4}]}}}, "second_code": {"method": "Our DFT code repeated the stable states in r²SCAN as single points on VASP's structures and spins, with its own PAW files and its own energies of the elements. It then searched each for a lower electronic state, with the spin free and the atoms held. The structures, the band edges, any change in a larger supercell and any hydrogen-like estimate are taken from the first calculation, so those aren't checked.", "levels_above_valence_band": {"(+1/−1)": {"VASP_eV": 2.92, "dft_eV": 2.99, "difference_as_percent_of_the_gap": 1.5}}, "formation_energy_from_the_elements_in_mid_gap": {"VASP_eV": 6.3, "dft_eV": 6.08, "difference_as_percent": -3.4}, "search_by_charge": {"+1": "It found no state more than 0.05 eV lower.", "−1": "It found no state more than 0.05 eV lower."}}, "g0w0": {"method": "Our DFT code ran G₀W₀ from r²SCAN, without spin–orbit coupling, on the host's own cell, with a k-mesh of 2×2×2, and on the defect's closed shells, with the supercell's 80 sites and one k-point. A closed shell's quasiparticle gives the level with the atoms held, and our own code corrects that for the cell's size, taking its charge as a point. VASP's energy of the relaxation that follows is added where an electron leaves, and subtracted where one arrives. A level that takes several electrons at once is the mean of its steps. These levels weren't converged in the cell's size or checked against measurements, and a d or f level can depend strongly on the functional from which G₀W₀ starts.", "host's_gap_eV": 5.26, "levels": {"(+1/−1)": {"r²SCAN's_level_as_percent_of_HSE06's_gap": 59, "G₀W₀'s_level_above_its_valence_band_eV": 3.19, "as_percent_of_its_gap": 61, "steps": [{"from_charge": 1, "to_charge": 0, "G₀W₀'s_level_with_the_atoms_held_eV": 5.07, "r²SCAN's_relaxation_energy_eV": 1.31, "change_in_a_larger_supercell_eV": 0.03}, {"from_charge": -1, "to_charge": 0, "G₀W₀'s_level_with_the_atoms_held_eV": 1.36, "r²SCAN's_relaxation_energy_eV": 1.24, "change_in_a_larger_supercell_eV": -0.02}]}}}}, "HSE06": {"method": {"name": "HSE06 supercell at one k-point, with the atoms relaxed from where r²SCAN left them after a search in PBEsol, and corrected for its size, with r²SCAN's changes of energy in a larger supercell of 160 atoms", "program": "Our DFT code, after the semilocal runs in VASP 6.6.1, with our own scripts for the search, the relaxations and the size correction", "known_error": "As it's run here, 19 levels of single donors were 0.10 eV from measured ones on average, or 32% of their mean depth. It gave no value for 1 more, which may be the harder ones. The tests of the method as it's run here weren't blind: the calculation, and our rules for which values count, were refined after results on those cases had been seen, though nothing was fitted to them. With an earlier build of VASP, no larger supercell and the atoms held, a blind test missed our pass mark on 20 donors, whose depths were 0.13 eV from measured ones on average (59% of the mean depth)."}, "values": {"host_band_gap_eV": 4.94, "stable_charges": [1, -1], "transition_levels": [{"charges": "+1/-1", "above_valence_band_eV": 3.06, "below_conduction_band_eV": 1.89}]}}, "DD-RSH-CAM": {"method": {"name": "DD-RSH-CAM supercell at one k-point, with the atoms relaxed from where r²SCAN left them after a search in PBEsol, and corrected for its size, with r²SCAN's changes of energy in a larger supercell of 160 atoms", "program": "Our DFT code, after the semilocal runs in VASP 6.6.1, with our own scripts for the search, the relaxations and the size correction", "known_error": "As it's run here, 20 levels of single donors were 0.15 eV from measured ones on average, or 50% of their mean depth, and mostly too deep. The tests of the method as it's run here weren't blind: the calculation, and our rules for which values count, were refined after results on those cases had been seen, though nothing was fitted to them. With an earlier build of VASP, no larger supercell and the atoms held, a blind test missed our pass mark on 17 donors, whose depths were 0.19 eV from measured ones on average (79% of the mean depth)."}, "values": {"host_band_gap_eV": 6.22, "stable_charges": [1, -1], "transition_levels": [{"charges": "+1/-1", "above_valence_band_eV": 4.12, "below_conduction_band_eV": 2.1}]}}}, "agreement": "The functionals r²SCAN, HSE06 and DD-RSH-CAM agree that this defect can turn positive (a donor level) or negative (an acceptor level), and that it is stable at a charge of +1 and −1. A level counts here however deep it is, and needn't dope the crystal. The one level that can be compared is (+1/−1): r²SCAN, HSE06 and DD-RSH-CAM put it 59%, 62% and 66% of the way up their gaps, and differ by 7% of the gap. These results aren't independent: the hybrids start from r²SCAN's structures and spins, or from each other's, and try no other charge, and r²SCAN takes HSE06's band edges.", "formation_energy_from_the_elements_in_mid_gap": {"about": "The guest comes from its element at 0 K, and any atom that it replaces returns to its own, so no compound limits their chemical potentials. The Fermi level is in the middle of HSE06's gap, and each method has its own lowest charge there. The elements have r²SCAN's structures and magnetic orders in each method, but for weak moments and moves worth under 0.05 eV, and any change that r²SCAN found in a larger supercell is added in each. Unless it's noted otherwise, the r²SCAN and rev-vdW-DF2 values are VASP's, shifted by our DFT code's difference from it on single points in r²SCAN. The HSE06 value comes from the same code and supercells as its levels, with no dispersion forces. The rev-vdW-DF2 value comes from single points in VASP on r²SCAN's structures and spins, at each charge within 0.5 eV of the lowest in r²SCAN. HSE06's and rev-vdW-DF2's formation energies haven't been checked against measurements. HSE06's value rests on elemental La, and a hybrid is poorly suited to a metal with partly filled d bands. The shift of VASP's values is 0.21 eV downwards.", "r²SCAN": {"program": "VASP, shifted towards our DFT code", "charge": 1, "energy_eV": 6.08}, "HSE06": {"program": "our DFT code", "charge": 1, "energy_eV": 5.86, "by_charge_with_fermi_level_at_valence_band_top_eV": {"+1": 3.39, "−1": 9.5}}, "rev-vdW-DF2": {"program": "VASP, shifted towards our DFT code", "charge": 1, "energy_eV": 6.2}, "agreement": {"on_the_sign": "they agree", "spread_eV": 0.34, "spread_as_percent_of_the_mean_size": 6}}, "explaining_quantities": {"about": "These are for the first supercell, and the charges that came out stable, except those whose energy is only an estimate. Each functional relaxes from the last one's structure, and stops once it's predicted to gain under 8 meV more (16 in r²SCAN, after its first step), so distances may be a few hundredths of an Å off its own minimum, or still the last one's. One k-point can split bonds that should be equal, by as much as 6% for a soft centre in a narrow gap, and so a splitting of that size doesn't show a real distortion. A guest's move off its site may be false too. Orbitals are Kohn–Sham ones at the supercell's one k-point, which misses the band edges, and count from that functional's own valence-band top with no correction for the cell's charge, so they aren't transition levels. The nearest atoms needn't all be bonded.", "host_band_edges_on_r²SCAN's_structure_with_the_mean_potentials_aligned": {"r²SCAN": {"valence_band_top_eV": 0.0, "conduction_band_bottom_eV": 3.9}, "HSE06": {"valence_band_top_eV": -0.68, "conduction_band_bottom_eV": 4.25}}, "host_static_permittivity_in_r²SCAN_principal_values": [17.3, 17.3, 17.3], "r²SCAN": {"moments_and_shares": "within VASP's atomic spheres", "nearest_atoms_of_the_replaced_atom_Å": {"O": [2.45, 2.45, 2.45, 2.45, 2.45, 2.45]}, "by_charge": {"+1": {"nearest_atoms_Å": {"O": [1.8, 1.8, 1.82, 1.82, 3.4], "La": [3.32]}, "guest_off_its_site_Å": 0.63, "largest_move_of_a_host_atom_Å": 0.81, "the_cell's_moment_μB": 0, "highest_filled_orbital": {"eV": 0.01, "percent_on_the_guest": 0}, "lowest_empty_orbital": {"eV": 3.8, "percent_on_the_guest": 12}}, "-1": {"nearest_atoms_Å": {"O": [1.98, 2.02, 2.03, 3.19, 3.2, 3.36]}, "guest_off_its_site_Å": 0.51, "largest_move_of_a_host_atom_Å": 0.5, "the_cell's_moment_μB": 0, "highest_filled_orbital": {"eV": 1.12, "percent_on_the_guest": 36}, "lowest_empty_orbital": {"eV": 4.19, "percent_on_the_guest": 3}}}}, "HSE06": {"moments_and_shares": "Hirshfeld's and Voronoi's, in our DFT code", "nearest_atoms_of_the_replaced_atom_Å": {"O": [2.45, 2.45, 2.45, 2.45, 2.45, 2.45]}, "by_charge": {"+1": {"nearest_atoms_Å": {"O": [1.78, 1.78, 1.81, 1.81], "La": [3.28, 3.46]}, "guest_off_its_site_Å": 0.68, "largest_move_of_a_host_atom_Å": 0.83, "the_cell's_moment_μB": 0, "highest_filled_orbital": {"eV": 0.0, "percent_on_the_guest": 0}, "lowest_empty_orbital": {"eV": 4.88, "percent_on_the_guest": 5}}, "-1": {"nearest_atoms_Å": {"O": [1.96, 2.0, 2.01, 3.25, 3.26], "La": [3.37]}, "guest_off_its_site_Å": 0.57, "largest_move_of_a_host_atom_Å": 0.53, "the_cell's_moment_μB": 0, "highest_filled_orbital": {"eV": 1.51, "percent_on_the_guest": 41}, "lowest_empty_orbital": {"eV": 5.26, "percent_on_the_guest": 2}}}}, "DD-RSH-CAM": {"moments_and_shares": "Hirshfeld's and Voronoi's, in our DFT code", "nearest_atoms_of_the_replaced_atom_Å": {"O": [2.45, 2.45, 2.45, 2.45, 2.45, 2.45]}, "by_charge": {"+1": {"nearest_atoms_Å": {"O": [1.76, 1.76, 1.79, 1.79], "La": [3.25, 3.44]}, "guest_off_its_site_Å": 0.73, "largest_move_of_a_host_atom_Å": 0.86, "the_cell's_moment_μB": 0, "highest_filled_orbital": {"eV": -0.01, "percent_on_the_guest": 0}, "lowest_empty_orbital": {"eV": 6.21, "percent_on_the_guest": 3}}, "-1": {"nearest_atoms_Å": {"O": [1.91, 1.94, 1.95, 3.35, 3.35], "La": [3.34]}, "guest_off_its_site_Å": 0.61, "largest_move_of_a_host_atom_Å": 0.6, "the_cell's_moment_μB": 0, "highest_filled_orbital": {"eV": 2.11, "percent_on_the_guest": 48}, "lowest_empty_orbital": {"eV": 6.58, "percent_on_the_guest": 2}}}}}, "structure": {"host": {"relaxed_in": "r²SCAN", "relaxed_by": "our DFT code", "cell": {"a": 11.379}, "sites": [["La", "8a", 0, 0, 0], ["La", "24d", 0.2789, 0, 0.25], ["O", "48e", 0.102, 0.1393, 0.6285]], "starting_structure": "a calculated one from the Materials Project"}, "defect_in_r²SCAN": {"supercell_vectors_Å": [[0.0, 0.0, -11.379], [0.0, 11.379, 0.0], [11.379, 0.0, 0.0]], "the_16_nearest_atoms_from_the_guest_by_charge_Å": {"+1": [["O", -1.57, -0.61, 0.63], ["O", 0.68, 1.52, -0.69], ["O", 1.03, -0.55, 1.39], ["O", 0.59, -1.14, -1.29], ["La", 2.53, -2.15, -0.01], ["O", -1.83, 2.34, 1.65], ["O", -2.16, 1.86, -1.86], ["La", -0.35, -2.38, 2.52], ["La", 2.04, 0.44, -2.83], ["La", 2.75, 0.5, 2.86], ["La", -0.49, -2.41, -3.18], ["La", -2.87, 0.58, 2.78], ["O", 1.19, -3.73, 1.19], ["O", 3.73, -0.76, -1.61], ["La", -0.55, 3.28, -2.48], ["La", -3.27, -2.68, -0.07]], "-1": [["O", -0.76, 1.35, 1.24], ["O", -1.01, 0.83, -1.54], ["O", -1.16, -1.44, 0.83], ["O", 2.3, 1.48, -1.64], ["O", 2.13, -1.64, 1.72], ["O", 1.87, -2.08, -1.86], ["La", -2.46, 2.35, -0.18], ["La", -2.13, -0.18, 2.67], ["La", 0.49, 2.59, -2.65], ["La", 0.46, -3.01, 2.32], ["La", 0.46, 2.64, 2.96], ["La", -2.71, -0.2, -3.01], ["La", -2.39, -3.33, -0.23], ["O", -3.8, 1.01, 1.42], ["La", 2.93, -0.25, -3.01], ["La", 3.26, -2.68, -0.16]]}}}, "notes": {"on all the methods": ["Charges from +1 to −1 were calculated, in a supercell of 80 atoms whose images lie 11.4 Å apart. There, at one mean-value k-point, away from Γ, VASP relaxed 57 defect structures with PBEsol, and then, with r²SCAN, the best at each charge that the defect held. A relaxation stops, often at its first step in the second functional, once it is predicted to gain under 4 meV more in the first or 8 meV in the second (16 after its first step), and that gain is counted. One that runs out of steps may have up to 50 meV left. The size correction (after Kumagai and Oba) uses a static permittivity of 17.3. Of the structures in PBEsol, 28 began from random distortions on the reported site, at charges of +1, 0 and −1. Where PBEsol left other forms near the best there, the lowest few were relaxed in r²SCAN too. Last, four in PBEsol began from the best structure of a nearby charge. That stage found no clearly lower state that is counted. Each of two sites of La had its own search through the charges. The numbers here are for the site La1, on which the defect costs least in r²SCAN, to within 0.05 eV, at a charge of −1.", "Much of the conduction-band bottom lies on La, whose 4f levels r²SCAN misplaces, so the defect's levels are less sure than usual.", "The levels on the other site are only for information, and are from r²SCAN's energies in the first supercell, counted from HSE06's valence-band top. On La2 it costs 0.57 eV less in mid-gap, and has (+1/−1) at 3.30 eV.", "Only the nearest neighbours are listed, so longer bonds may be left out.", "An element's sites are numbered in the order in which the structure lists them.", "Every value leaves out spin–orbit coupling, which in r²SCAN hardly changes the host's gap.", "The host was relaxed with its symmetry kept. On a coarser k-mesh that both codes took, VASP's gap with the supercell's PAW files differs from our DFT code's in HSE06 by +0.018 eV (+0.4%), and in DD-RSH-CAM by −0.001 eV (+0.0%).", "DD-RSH-CAM's share of exact exchange comes from the electronic permittivity in r²SCAN, and wasn't made self-consistent. Fitted to the screening in the random-phase approximation on r²SCAN's bands, its inverse range is 1.35 Å⁻¹.", "The search can still miss a lower structure. In 91 settled defects of a random sample, twelve further random starting structures at each charge that they held lowered the least energy at some Fermi level by over 0.1 eV in 11, in r²SCAN's first supercell. The median of those falls was 0.4 eV (17% of the gap), and the largest 1.9 eV. Counting unstable charges too, 27 of 424 states fell by over 0.1 eV. This record's values include no such further random structures.", "To scale any error here, 0.1 eV is 2% of this crystal's gap in HSE06. The tests and other runs of ours that the methods' notes cite mostly used earlier builds of the programs."], "on r²SCAN": ["Aligned by the mean electrostatic potential, HSE06's valence-band top lies 0.67 eV below r²SCAN's, and its conduction-band bottom 0.35 eV above r²SCAN's, whose gap is 3.90 eV with the supercell's settings. Unless it is said below, a deep level stays put while those edges move, so its depth changes by that edge's shift.", "With r²SCAN, VASP also relaxed the states that are stable or nearly so in a larger supercell, of 160 atoms whose images lie 16.1 Å apart, and corrected them likewise. That changed their energies by +0.01 eV at +1, +0.04 eV at 0 and +0.02 eV at −1. The results include those changes, while the structures and the relaxation that follows a capture are the first cell's. Any other charge takes the change of the nearest one that was repeated. Counting from the valence-band top, the first cell alone gave (+1/−1) at 2.92 eV.", "The level (+1/−1) takes more than one electron at once (negative U), and there the charge 0 lies 0.48 eV higher.", "At a charge of +1, it has 4 O at 1.81 Å, where La had 6 O at 2.45 Å (of which 2 O are now 3.40 Å away), and lies 0.6 Å off the site, and 2 O atoms have moved 0.8 Å towards the defect's site. At a charge of −1, it has 3 O at 1.98 to 2.03 Å, where La had 6 O at 2.45 Å (of which 3 O are now 3.19 to 3.36 Å away), and lies 0.5 Å off the site.", "At a charge of 0 the defect can capture an electron from the conduction-band bottom, which frees 2.48 eV. The atoms then move, by 2.5 amu^½ Å in mass-weighted distance, and give 1.19 eV to phonons, so the emission peaks at 1.29 eV. Of that relaxation, 0.32 eV is the correction for the cell's size, mostly for the ions' polarisation beyond it. The motion and its forces are only those within the cell. By the forces that set off that motion, the phonons' mean energy is 59 meV, and so the Huang–Rhys factor is 20. That makes the band 0.62 eV wide at half its height in the cold, and 0.69 eV at 300 K. The two states' parabolas cross 0.35 eV up, which is the classical barrier to capture without light. Any error in HSE06's gap passes into these energies. This capture is at the level (0/−1), 2.45 eV above the valence-band top and 2.48 eV below the conduction-band bottom. That isn't among the levels above, since the state at a charge of 0 misses being stable by 0.48 eV where it comes nearest. In that state, with one unpaired electron and 44% of the atoms' spin on one Ge, it has 3 O at 1.85 Å, where La had 6 O at 2.45 Å (of which 3 O are now 3.11 to 3.28 Å away), and lies 0.6 Å off the site. Stiff modes rule the phonons' mean energy, so the Huang–Rhys factor is a lower bound. In our tests of an earlier version of this method in GaN, emission peaks were 0.15 to 0.9 eV too low, or 4 to 26% of its gap.", "HSE06 often makes so wide a gap too narrow, by a few tenths of an eV or, in the widest, by over 2 eV, so levels may lie further from one edge or both than is given, and one just inside the true gap may be missed. The edges' error also passes into the formation energies of charged states, and of those with a shallow or localised carrier.", "The formation energies count from the elements at 0 K, and not from a real growth, since a compound that limits that is held out so that predictions can be checked on it. So they don't tell how readily the defect forms, and may be below zero."], "on HSE06": ["Our DFT code then relaxed the perfect cell and three of the defect's structures in HSE06, on the same lattice. The perfect cell's atoms moved by up to 0.01 Å, which gained 0.01 eV, and the defect's structures were given the same moves beforehand. The valence-band top and the gap of 4.94 eV are HSE06's by our DFT code for the crystal's own cell, whose atoms were relaxed likewise, but on a k-mesh and with its symmetry kept. That widened the gap by 0.02 eV.", "At each structure's end our DFT code searched for a lower electronic state, with the net spin free. The atoms were held in that search, so it can miss a state that is lower only once they have moved. For the states that count it found none more than 0.03 eV lower.", "With r²SCAN, VASP also relaxed the states that are stable or nearly so in a larger supercell, of 160 atoms whose images lie 16.1 Å apart, and corrected them likewise. That changed their energies by +0.01 eV at +1, +0.04 eV at 0 and +0.02 eV at −1. HSE06 wasn't run in that cell, and its energies at those charges are given the same changes. Any other charge takes the change of the nearest one that was repeated.", "As the Fermi level rises through the gap, the defect's charge goes from +1 to −1. (+1/−1) lies 3.06 eV above the valence-band top and 1.89 eV below the conduction-band bottom. It takes more than one electron at once (negative U), and there the charge 0 lies 0.52 eV higher.", "Counting from the valence-band top, the study from r²SCAN's energies, in HSE06's gap of 4.92 eV on r²SCAN's structure, has (+1/−1) at 2.92 eV.", "At a charge of +1, it has 4 O at 1.78 to 1.81 Å, where La had 6 O at 2.45 Å (of which 2 O are now 3.50 Å away), and lies 0.7 Å off the site, and 2 O atoms have moved 0.8 Å towards the defect's site. At a charge of −1, it has 3 O at 1.96 to 2.01 Å, where La had 6 O at 2.45 Å (of which 3 O are now 3.25 to 3.43 Å away), and lies 0.6 Å off the site.", "The defect's own relaxation in HSE06 gained 0.04 eV at +1, 0.04 eV at 0 and 0.03 eV at −1.", "HSE06 often makes so wide a gap too narrow, by a few tenths of an eV or, in the widest, by over 2 eV, so levels may lie further from one edge or both than is given, and one just inside the true gap may be missed."], "on DD-RSH-CAM": ["Our DFT code then relaxed the perfect cell and three of the defect's structures in DD-RSH-CAM, on the same lattice. The perfect cell's atoms moved by up to 0.01 Å, which gained 0.02 eV, and the defect's structures were given the same moves beforehand. The valence-band top and the gap of 6.22 eV are DD-RSH-CAM's by our DFT code for the crystal's own cell, whose atoms were relaxed likewise, but on a k-mesh and with its symmetry kept. That widened the gap by 0.03 eV. DD-RSH-CAM's share of exact exchange falls from 100% at short range to 25% at long range, which is the inverse of the crystal's electronic permittivity, and is half way between at 0.4 Å.", "At each structure's end our DFT code searched for a lower electronic state, with the net spin free. The atoms were held in that search, so it can miss a state that is lower only once they have moved. For the states that count it found none more than 0.03 eV lower.", "With r²SCAN, VASP also relaxed the states that are stable or nearly so in a larger supercell, of 160 atoms whose images lie 16.1 Å apart, and corrected them likewise. That changed their energies by +0.01 eV at +1, +0.04 eV at 0 and +0.02 eV at −1. DD-RSH-CAM wasn't run in that cell, and its energies at those charges are given the same changes. Any other charge takes the change of the nearest one that was repeated.", "As the Fermi level rises through the gap, the defect's charge goes from +1 to −1. (+1/−1) lies 4.12 eV above the valence-band top and 2.10 eV below the conduction-band bottom. It takes more than one electron at once (negative U), and there the charge 0 lies 0.49 eV higher.", "Counting from the valence-band top, the study from r²SCAN's energies, in HSE06's gap of 4.9 eV, has (+1/−1) at 2.92 eV. That puts (+1/−1) 2.00 eV below HSE06's conduction-band bottom.", "At a charge of +1, it has 4 O at 1.76 to 1.79 Å, where La had 6 O at 2.45 Å (of which 2 O are now 3.57 Å away), and lies 0.7 Å off the site, and 2 O atoms have moved 0.8 to 0.9 Å towards the defect's site. At a charge of −1, it has 3 O at 1.91 to 1.95 Å, where La had 6 O at 2.45 Å (of which 3 O are now 3.35 to 3.54 Å away), and lies 0.6 Å off the site.", "The defect's own relaxation in DD-RSH-CAM gained 0.11 eV at +1, 0.14 eV at 0 and 0.12 eV at −1.", "The following capture's numbers are only for information, and aren't settled, since one of its two states isn't counted as stable. At a charge of −1 the defect can capture a hole from the valence-band top, which frees 3.63 eV. The atoms then move, by 2.7 amu^½ Å in mass-weighted distance, and give 1.41 eV to phonons, so the emission peaks at 2.23 eV. Of that relaxation, 0.34 eV is the correction for the cell's size, mostly for the ions' polarisation beyond it. The motion and its forces are only those within the cell. By the forces that set off that motion, the phonons' mean energy is 57 meV, and so the Huang–Rhys factor is 25. That makes the band 0.67 eV wide at half its height in the cold, and 0.74 eV at 300 K. The two states' parabolas cross 0.88 eV up, which is the classical barrier to capture without light. Any error in DD-RSH-CAM's gap passes into these energies. This capture is at the level (0/−1), 3.63 eV above the valence-band top and 2.58 eV below the conduction-band bottom. That isn't among the levels above, since the state at a charge of 0 misses being stable by 0.49 eV where it comes nearest. In that state, with one unpaired electron and 51% of the atoms' spin on one Ge, it has 3 O at 1.79 Å, where La had 6 O at 2.45 Å (of which 3 O are now 3.29 to 3.48 Å away), and lies 0.7 Å off the site.", "In our tests on oxides of Zn, Cd or main-group metals, DD-RSH-CAM's gap was usually wider than the measured one, in nine of them by 0.7 eV on average. So this gap may be too wide, and levels may lie nearer one edge or both than is given."]}, "run_times": ["HSE06 single point, with a search for lower states, in our DFT code (80 atoms): 20 s on one H100.", "HSE06 relaxation, with a search for lower states, in our DFT code (80 atoms): 20 s on one H100.", "HSE06 band edges of the host in our DFT code (40 atoms): 65 s on 16 vCPUs (Intel Xeon).", "HSE06 relaxation of the host's own cell in our DFT code (40 atoms): 213 s on 8 vCPUs (Intel Xeon).", "HSE06 band edges of the host in our DFT code (40 atoms): 107 s on 8 vCPUs (AMD EPYC).", "HSE06 relaxation, with a search for lower states, in our DFT code, 3 runs (80 atoms): 1,103 to 6,302 s each on 8 vCPUs (Intel Xeon).", "DD-RSH-CAM single point, with a search for lower states, in our DFT code, 2 runs (80 atoms): 868 to 1,304 s each on 8 vCPUs (AMD EPYC).", "DD-RSH-CAM relaxation, with a search for lower states, in our DFT code, 4 runs (80 atoms): 792 to 8,225 s each on 8 vCPUs (AMD EPYC, Intel Xeon).", "DD-RSH-CAM band edges of the host in our DFT code (40 atoms): 56 s on 16 vCPUs (AMD EPYC).", "DD-RSH-CAM relaxation of the host's own cell in our DFT code (40 atoms): 200 s on 8 vCPUs (AMD EPYC).", "DD-RSH-CAM band edges of the host in our DFT code (40 atoms): 292 s on 8 vCPUs (Intel Xeon).", "HSE06 single point of a reference in our DFT code, 2 runs (2 to 4 atoms): 20 to 67 s each on 8 vCPUs (AMD EPYC).", "r²SCAN single point, with a search for lower states, in our DFT code, 3 runs (80 atoms): 114 to 272 s each on 8 vCPUs (AMD EPYC, Intel Xeon).", "r²SCAN single point of a reference in our DFT code, 2 runs (2 to 4 atoms): 4 to 5 s each on 8 vCPUs (AMD EPYC).", "G₀W₀ of the host in our DFT code (40 atoms): 53 s on 16 vCPUs (AMD EPYC).", "G₀W₀ of a doped supercell in our DFT code, 2 runs (80 atoms): 128 to 129 s each on 16 vCPUs (AMD EPYC, Intel Xeon)."]}